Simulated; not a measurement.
{"formula": "YAg3Te3", "space_group": "R-3", "property": "shifts of the vibrations at Γ with pressure", "method": {"name": "harmonic modes at Γ, from force constants by displacements in r²SCAN+rVV10, in cells with 2% less and more volume, with the shape and atoms relaxed", "program": "The DFT code, with our own scripts for the modes and their slopes", "known_error": "In our tests on 14 insulators without moments, half of 62 measured slopes, all under 10 cm⁻¹ per GPa, were met within 0.4, and nine in ten within 1.1."}, "notes": ["A Grüneisen parameter is −d ln ν/d ln V, and a slope is that times the frequency over the bulk modulus, both at zero pressure and 0 K.", "Under 50 cm⁻¹ neither a Grüneisen parameter nor a slope counts as a value, since a small error in the forces can change them much.", "In our tests, two codes' Grüneisen parameters differed by up to 0.15 for lines above 170 cm⁻¹, and mostly by up to 0.4 for those from 90 to 150, and none under 90 was compared. For a line near 90 cm⁻¹ that pressure softens fast, they were −5.9 and −4.4.", "Polar modes are taken at their transverse frequencies.", "The values leave out spin–orbit coupling.", "The remaining notes are on the crystal's structure and ground state.", "r²SCAN+rVV10 puts Cu's and Ag's filled d levels too high, so such a compound's gap is typically 0.6 to 1.1 eV too narrow, and can close.", "With spin–orbit coupling a gap in r²SCAN+rVV10 is usually too narrow, so it needn't be nearer the real one than the gap without."], "structure": {"cell": {"a": 7.726, "c": 21.998}, "sites": [["Ag", "18f", 0.0058, 0.3626, 0.3693], ["Y", "6c", 0, 0, 0.1677], ["Te", "18f", 0.0007, 0.3187, 0.5734]], "relaxed_in": "r²SCAN+rVV10", "starting_structure": "a calculated one from the Open Quantum Materials Database"}, "values": {"highest_mode_slope_cm-1_per_GPa": 5.6, "highest_mode_gruneisen_parameter": 1.5, "least_gruneisen_parameter_of_modes_from_50_cm-1": 1.0, "modes": [{"frequency_cm-1": 33, "symmetry": "Eg", "allowed_in": "Raman", "gruneisen_parameter": null, "slope_cm-1_per_GPa": null, "kinetic_energy_and_motion": "Ag 59%, Te 39%"}, {"frequency_cm-1": 34, "symmetry": "Ag", "allowed_in": "Raman", "gruneisen_parameter": null, "slope_cm-1_per_GPa": null, "kinetic_energy_and_motion": "Ag 75%"}, {"frequency_cm-1": 41, "symmetry": "Au", "allowed_in": "infrared", "gruneisen_parameter": null, "slope_cm-1_per_GPa": null, "kinetic_energy_and_motion": "Ag 87%"}, {"frequency_cm-1": 50, "symmetry": "Eu", "allowed_in": "infrared", "gruneisen_parameter": null, "slope_cm-1_per_GPa": null, "kinetic_energy_and_motion": "Ag 80%, Te 16%"}, {"frequency_cm-1": 52, "symmetry": "Ag", "allowed_in": "Raman", "gruneisen_parameter": 2.3, "slope_cm-1_per_GPa": 2.8, "kinetic_energy_and_motion": "Ag 63%, Te 33%"}, {"frequency_cm-1": 53, "symmetry": "Eg", "allowed_in": "Raman", "gruneisen_parameter": 2.1, "slope_cm-1_per_GPa": 2.6, "kinetic_energy_and_motion": "Ag 83%, Te 17%"}, {"frequency_cm-1": 58, "symmetry": "Au", "allowed_in": "infrared", "gruneisen_parameter": 2.4, "slope_cm-1_per_GPa": 3.3, "kinetic_energy_and_motion": "Ag 53%, Te 43%"}, {"frequency_cm-1": 61, "symmetry": "Eg", "allowed_in": "Raman", "gruneisen_parameter": 2.1, "slope_cm-1_per_GPa": 3.0, "kinetic_energy_and_motion": "Ag 66%, Te 31%"}, {"frequency_cm-1": 64, "symmetry": "Eu", "allowed_in": "infrared", "gruneisen_parameter": 2.0, "slope_cm-1_per_GPa": 3.0, "kinetic_energy_and_motion": "Ag 56%, Te 38%"}, {"frequency_cm-1": 76, "symmetry": "Ag", "allowed_in": "Raman", "gruneisen_parameter": 2.0, "slope_cm-1_per_GPa": 3.5, "kinetic_energy_and_motion": "Y 45%, Ag 39%, Te 16%"}, {"frequency_cm-1": 81, "symmetry": "Eu", "allowed_in": "infrared", "gruneisen_parameter": 2.2, "slope_cm-1_per_GPa": 4.2, "kinetic_energy_and_motion": "Ag 62%, Te 20%, Y 18%"}, {"frequency_cm-1": 90, "symmetry": "Ag", "allowed_in": "Raman", "gruneisen_parameter": 2.1, "slope_cm-1_per_GPa": 4.4, "kinetic_energy_and_motion": "Ag 75%, Y 19%"}, {"frequency_cm-1": 97, "symmetry": "Eg", "allowed_in": "Raman", "gruneisen_parameter": 1.1, "slope_cm-1_per_GPa": 2.4, "kinetic_energy_and_motion": "Te 46%, Y 38%, Ag 16%"}, {"frequency_cm-1": 102, "symmetry": "Au", "allowed_in": "infrared", "gruneisen_parameter": 2.0, "slope_cm-1_per_GPa": 4.8, "kinetic_energy_and_motion": "Ag 60%, Te 27%; stretches Ag–Te"}, {"frequency_cm-1": 117, "symmetry": "Eg", "allowed_in": "Raman", "gruneisen_parameter": 1.9, "slope_cm-1_per_GPa": 5.1, "kinetic_energy_and_motion": "Te 76%, Ag 23%; stretches Ag–Te"}, {"frequency_cm-1": 123, "symmetry": "Eu", "allowed_in": "infrared", "gruneisen_parameter": 1.3, "slope_cm-1_per_GPa": 3.6, "kinetic_energy_and_motion": "Te 79%; stretches Ag–Te"}, {"frequency_cm-1": 125, "symmetry": "Ag", "allowed_in": "Raman", "gruneisen_parameter": 1.5, "slope_cm-1_per_GPa": 4.4, "kinetic_energy_and_motion": "Te 71%, Ag 24%; stretches Ag–Te"}, {"frequency_cm-1": 130, "symmetry": "Au", "allowed_in": "infrared", "gruneisen_parameter": 1.1, "slope_cm-1_per_GPa": 3.3, "kinetic_energy_and_motion": "Te 56%, Ag 31%; stretches Ag–Te"}, {"frequency_cm-1": 135, "symmetry": "Eu", "allowed_in": "infrared", "gruneisen_parameter": 1.6, "slope_cm-1_per_GPa": 5.1, "kinetic_energy_and_motion": "Te 46%, Ag 42%; stretches Ag–Te"}, {"frequency_cm-1": 135, "symmetry": "Au", "allowed_in": "infrared", "gruneisen_parameter": 1.2, "slope_cm-1_per_GPa": 3.9, "kinetic_energy_and_motion": "Te 78%; stretches Ag–Te"}, {"frequency_cm-1": 135, "symmetry": "Ag", "allowed_in": "Raman", "gruneisen_parameter": 1.5, "slope_cm-1_per_GPa": 4.7, "kinetic_energy_and_motion": "Te 74%; stretches Ag–Te"}, {"frequency_cm-1": 140, "symmetry": "Eg", "allowed_in": "Raman", "gruneisen_parameter": 1.4, "slope_cm-1_per_GPa": 4.6, "kinetic_energy_and_motion": "Ag 51%, Te 48%; stretches Ag–Te"}, {"frequency_cm-1": 142, "symmetry": "Eu", "allowed_in": "infrared", "gruneisen_parameter": 1.7, "slope_cm-1_per_GPa": 5.5, "kinetic_energy_and_motion": "Te 53%, Y 42%"}, {"frequency_cm-1": 143, "symmetry": "Ag", "allowed_in": "Raman", "gruneisen_parameter": 1.0, "slope_cm-1_per_GPa": 3.5, "kinetic_energy_and_motion": "Te 88%; stretches Ag–Te"}, {"frequency_cm-1": 149, "symmetry": "Au", "allowed_in": "infrared", "gruneisen_parameter": 1.4, "slope_cm-1_per_GPa": 4.7, "kinetic_energy_and_motion": "Y 46%, Te 35%, Ag 19%"}, {"frequency_cm-1": 157, "symmetry": "Eg", "allowed_in": "Raman", "gruneisen_parameter": 1.5, "slope_cm-1_per_GPa": 5.6, "kinetic_energy_and_motion": "Y 55%, Te 43%"}], "bulk_modulus_GPa": 43, "percent_change_of_axes_for_1_percent_of_volume": {"a": 0.36, "c": 0.29}}, "ground_state": {"method": "r²SCAN+rVV10", "program": "dft", "energy_above_hull_meV_per_atom": 11, "magnetic_order": "none"}, "notes_on_the_results": {"notes": ["A separate calculation of its harmonic spectrum, by frozen waves, found no imaginary mode at its own wavevectors."]}, "run_times": {"this_property": ["r²SCAN+rVV10 relaxation in a fixed cell, 5 runs (14 atoms, 100 k-points): from 9 s (1 step) to 16 s (4 steps) on 16 vCPUs (AMD EPYC), summing to 64 s.", "r²SCAN+rVV10 finite-difference Γ-point phonons with their ground state, 4 runs (14 atoms): from 3.1 min (4×4×4 k-mesh) to 9.7 min (245 k-points) on 16 vCPUs (Intel Xeon), summing to 26 min.", "Together these used 7.3 vCPU-hours."]}}